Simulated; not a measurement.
{"formula": "Sr2Pt4Al3Sn", "space_group": "P-4m2", "property": "surface energy and work function", "of": {"face": "(0 0 1)", "terminations": ["half a plane of Sr, with Al at 1.26 Å beneath it as cut", "half a plane of Sr, with Pt at 1.24 Å beneath it as cut"]}, "method": {"name": "r²SCAN on a slab", "program": "dft", "known_error": "In our r²SCAN tests, work functions were 0.2 eV too low on average and up to 0.7 (37 faces of 16 crystals), and five elements' mean surface energies within 21% of measurement; compounds' are untested."}, "notes": ["The surface stress is rough: in our test on one face of a metal, it went from 0.8 to 1.9 N/m with the mesh and the thickness.", "The cut leaves half of one plane on each side, and a face that ends in a whole plane can have very different values.", "The cut breaks 19.8 Sr–Pt (3.31 to 3.41 Å), 17.4 Sr–Al (3.42 to 3.61 Å), 5.0 Pt–Al (2.50 Å) and 5.0 Sr–Sn (3.47 Å) bonds per nm², for the two new faces together.", "The slab's two sides differ, so its energy and stress are their means, and any pair of numbers is in the order of the terminations.", "The slab is bare and stoichiometric. A learned potential (PET-OMat) chose its cut and starting positions, from which r²SCAN relaxed it, with its middle held. A reconstruction may have been missed, and no other thickness was tried.", "The values leave out spin–orbit coupling."], "values": {"mean_surface_energy_J_per_m2": 1.23, "work_function_eV": [2.47, 2.46], "mean_tensile_surface_stress_averaged_over_directions_N_per_m": 0.5, "outer_atoms_move_out_from_slab_middle_A": [{"Sr": -0.14}, {"Sr": -0.1}]}, "structure": {"cell": {"a": 4.491, "c": 10.173}, "sites": [["Sr", "2g", 0, 0.5, 0.2396], ["Pt", "1a", 0, 0, 0], ["Pt", "1b", 0.5, 0.5, 0], ["Pt", "2g", 0, 0.5, 0.6384], ["Al", "1c", 0.5, 0.5, 0.5], ["Al", "2g", 0, 0.5, 0.8843], ["Sn", "1d", 0, 0, 0.5]], "relaxed_in": "r²SCAN", "starting_structure": "a calculated one from the Alexandria database", "slab": {"atoms": 40, "thickness_A": 20.3, "surface_cell": {"a": 4.49, "b": 8.98, "gamma": 90.0}}}, "ground_state": {"method": "r²SCAN", "program": "dft", "energy_above_hull_meV_per_atom": 41, "magnetic_order": "none"}, "notes_on_the_results": {"notes": ["Another cut of this face gives 1.12 J/m², as the mean of its two sides."]}, "run_times": {"this_property": ["The learned potential PET-OMat, first guess at the structure, which DFT may not use (10 atoms): 10 s on 4 vCPUs (AMD EPYC).", "The learned potential PET-OMat, screening and relaxations of candidate slabs, 3 runs (at most 112 atoms): from 32 s (1 face) to 4.5 min (13 faces) on 16 vCPUs (AMD EPYC), summing to 5.9 min.", "r²SCAN relaxation in a fixed cell, 4 runs (cell with vacuum): from 56 s (40 atoms, 45 k-points, 4 steps) to 2.6 min (40 atoms, 45 k-points, 5 steps) on 16 vCPUs, summing to 6.2 min.", "r²SCAN single point, 7 runs: from 27 s (10 atoms, 1,170 k-points) to 2.5 min (40 atoms, 91 k-points, cell with vacuum) on 16 vCPUs (Intel Xeon), summing to 10 min.", "Together these used 6.0 vCPU-hours.", "These runs were for 4 cuts of its faces together."]}}